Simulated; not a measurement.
{"formula": "CaFeSn(PO4)3", "space_group": "R3c", "property": "refractive index and optical absorption", "method": {"name": "r²SCAN+U by independent particles, moved to HSE06's gap, without excitons, local fields, phonons or spin–orbit coupling", "program": "dft", "known_error": "We have no test on magnets, and in our tests on 54 other crystals with direct gaps over 1.2 eV, it missed the refractive index measured below the gap by 3% on average."}, "notes": ["In a magnet one shift for all transitions is crude, and those within an ion's own shell, which colour many such crystals, are missing.", "The onsets share the error of HSE06's gap. In our tests on 44 magnetic insulators of 3d metals, HSE06 missed the measured gap, mostly an edge of absorption, by 0.7 eV on average, and was usually too wide.", "The remaining notes are on the crystal's structure and ground state.", "In our tests on oxides, the gap in r²SCAN with a U missed measured ones by 0.5 eV on average, and was about as often too wide as too narrow.", "r²SCAN+U can choose the wrong magnetic order, or give one to a crystal that really has none."], "values": {"refractive_index_at_long_wavelengths": 1.67, "electronic_permittivity": 2.79, "refractive_index_at_589_nm": 1.7, "refractive_index_at_589_nm_by_polarisation": {"across c": 1.69, "along c": 1.71}, "birefringence_at_long_wavelengths": 0.021, "birefringence_at_589_nm": 0.019, "abbe_number": 34, "onset_of_direct_absorption_at_1_per_μm_eV": 4.22, "onset_above_band_gap_eV": 0.15, "onset_of_direct_absorption_at_10_per_μm_eV": 4.38, "direct_absorption_at_589_nm_per_μm": 0, "efficiency_of_an_ideal_solar_cell_0.5_μm_thick_by_direct_absorption_percent": 0.0}, "structure": {"cell": {"a": 8.639, "c": 21.997}, "sites": [["Ca", "6a", 0, 0, -0.0001], ["Fe", "6a", 0, 0, 0.1445], ["Sn", "6a", 0, 0, 0.35], ["P", "18b", 0.0013, 0.2936, 0.246], ["O", "18b", 0.0072, 0.1973, 0.1894], ["O", "18b", 0.0172, 0.184, 0.9134], ["O", "18b", 0.1423, 0.4566, 0.9719], ["O", "18b", 0.1686, 0.4789, 0.2472]], "relaxed_in": "r²SCAN+U (U = 2.5 eV on Fe)", "starting_structure": "a calculated one from the Materials Project"}, "ground_state": {"method": "r²SCAN+U", "program": "dft", "energy_above_hull_meV_per_atom": 0, "magnetic_order": "antiferromagnetic"}, "notes_on_the_results": {"notes": ["Every transition is moved up by 1.17 eV, which makes the least direct gap 4.08 eV, as in HSE06. That is also its band gap, to within 0.02 eV.", "The transition across r²SCAN+U's least direct gap, at Γ, is forbidden or nearly so: its Kane energy 2|p|²/m is under 0.01 eV. No transition at that point up to 3.0 eV higher has a mean Kane energy of 1 eV.", "Some polarisation reaches 1 per μm at 4.20 eV, and at 4.30 eV all of them do, a spread of 0.10 eV. By axis, it is first reached at 4.20 eV across c and 4.30 eV along c.", "Up to 11 eV, the mean ε₂, smoothed, has peaks of 1.2 at 4.5 eV, 1.3 at 5.4 eV and 1.0 at 8.7 eV."]}, "run_times": {"this_property": ["HSE06 single point with band energies (36 atoms, 16 k-points, bands at 2 k-points, spin-polarised): 2.0 min on 16 vCPUs (AMD EPYC).", "r²SCAN+U single point with independent-particle optics, 2 runs (36 atoms, 108 k-points, spin-polarised): 94 s (1 k-point for the optics, 76 empty bands) and 68 min (124 empty bands) on 16 vCPUs (AMD EPYC).", "Together these used 19 vCPU-hours."]}}